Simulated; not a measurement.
{"material": "Hf0.25Zr0.75O2 with Ge on 3.12% of the cation sites, stress-free", "wanted": "its permittivity, stiffness and piezoelectric constants", "series": ["Fluorite oxides with 1 Ge on cation sites, in a cell of 32 formula units, stress-free: the host changes", "Hf0.25Zr0.75O2 with 1 X on cation sites, in a cell of 32 formula units, stress-free: the element X changes", "Hf0.25Zr0.75O2 with n Ge on cation sites, in a cell of 32 formula units, stress-free: the number n changes"], "method": "Plane-wave PAW DFT in our DFT code, at 0 K, in a neutral periodic cell of 32 formula units, Zr24Hf7GeO64, with a smooth cutoff centred at 570 eV (510 in HSE06). Structures were searched with the learned potential PET-MAD, and relaxed on the forces of r²SCAN+rVV10. The cations are in one fixed quasi-random arrangement. The search for the tetragonal phase leans against forms in which Hf and Zr lose their eighth bond, so such a form can lie lower. The cell's edges are relaxed and its angles held, but for the monoclinic one. Values in r²SCAN, PBEsol, LDA and HSE06 are each relaxed again in that functional, on its own lattice. Gaps are between the last filled and the first empty level on four k-points that include Γ, after a search for lower electronic states. Optical permittivities and Born charges are by perturbation theory, on k-points that our DFT code refines. The ions' harmonic response, the stiffness and the Berry phases are by finite differences on the k-point (¼, ¼, ¼), and in HSE06 on those four points.", "definitions": "Permittivities are relative and at fixed strain, stiffnesses are at fixed field, and piezoelectric constants are the proper ones. All are those of one domain, with no part from moving walls, hopping defects or a change of phase. Axes 1, 2 and 3 are x, y and z, which lie along or near each cell's a, b and c. In the polar phase a is the long axis, and c points along the polarisation as counted from the fluorite structure. The tetragonal phase has a cell like the fluorite's, and its fourfold axis is that of its largest shift, which is usually a. d33f is along c, with the plane across it clamped. A mean is a third of the trace. The effective polar frequency is that at which one vibration with all the Born charges' strength would give the ions' part of the permittivity. The shifts are means along axis 3, for a field or a strain along it, and linearity is tested only there. Coordinations are Hoppe's effective ones.", "known_errors": ["Mean errors of r²SCAN+rVV10 against measurements at room temperature, with marks that were set beforehand: monoclinic and polar fluorites' static permittivity, 17% on 4 values (mark 25%); bulk yttria-stabilised zirconia's static permittivity, 21% on 4 values (mark 20%) and 44% on 1 change with doping, which misses; doped tetragonal and cubic films' static permittivity, 41% on 6 values (mark 25%), which misses; yttria-stabilised zirconia's optical permittivity, 9% on 1 value (mark 10%).", "For HfO2 and its alloys alone, the sizes were off by these amounts: static permittivity −31 to +145% (8 values).", "For ZrO2 and its alloys alone, the sizes were off by these amounts: static permittivity −11 to +27% (6 values); optical permittivity +9% (1 value).", "Laboratories differ by up to about half on these permittivities. Stiffnesses, piezoelectric constants, strained films and uncompensated vacancies weren't checked against measurements.", "Against denser k-meshes, in one or two doped cells, the semilocal permittivities, stiffnesses and e33 moved by 0.2% at most, and the shears' e by under 2%, but the one k-point splits tetragonal HfO2's two equal principal values by up to 6%.", "In 16 polar cells VASP, along our DFT code's patterns of shifts, differed on average by 2.9% in the ions' part of ε33, 3.7% in e33 and 0.6% in C33.", "In 3 doped hafnias, the standard deviation between two or three quasi-random arrangements was 0 to 2% in the monoclinic phase's mean static permittivity, 1 to 5% in the polar one's, 18 to 39% in the tetragonal one's and 7 to 43% in e33.", "In 5 doped zirconias, the standard deviation between two or three quasi-random arrangements was 0 to 1% in the monoclinic phase's mean static permittivity, 1 to 10% in the polar one's, 2 to 7% in the tetragonal one's and 3 to 32% in e33."], "phases": {"polar orthorhombic (Pca2₁)": {"mean_static_permittivity": {"r²SCAN+rVV10": 24.4, "r²SCAN": 25.3, "PBEsol": 25.7, "LDA": 24.0, "HSE06": 24.4}, "static_permittivity_11_22_33": {"r²SCAN+rVV10": [20.5, 26.4, 26.3], "r²SCAN": [21.0, 27.7, 27.3], "PBEsol": [21.7, 28.3, 27.1], "LDA": [20.5, 26.2, 25.3], "HSE06": [20.3, 26.8, 26.3]}, "mean_optical_permittivity": {"r²SCAN+rVV10": 4.96, "r²SCAN": 4.94, "PBEsol": 5.41, "LDA": 5.4, "HSE06": 4.6}, "e33_C_per_m2": {"r²SCAN+rVV10": -1.68, "r²SCAN": -1.54, "PBEsol": -1.58, "LDA": -1.76, "HSE06": -1.5}, "e31_C_per_m2": {"r²SCAN+rVV10": -1.92, "r²SCAN": -2.21, "PBEsol": -1.82, "LDA": -1.44, "HSE06": -2.29}, "e32_C_per_m2": {"r²SCAN+rVV10": -1.84, "r²SCAN": -1.82, "PBEsol": -1.76, "LDA": -1.7, "HSE06": -1.74}, "e15_C_per_m2": {"r²SCAN+rVV10": -0.31, "r²SCAN": -0.39, "PBEsol": -0.31, "LDA": -0.22, "HSE06": -0.42}, "e24_C_per_m2": {"r²SCAN+rVV10": 0.78, "r²SCAN": 0.8, "PBEsol": 0.82, "LDA": 0.83, "HSE06": 0.73}, "d33_pm_per_V": {"r²SCAN+rVV10": -2.5, "r²SCAN": -1.9, "PBEsol": -2.4, "LDA": -3.1, "HSE06": -1.8}, "d31_pm_per_V": {"r²SCAN+rVV10": -3.7, "r²SCAN": -5.3, "PBEsol": -3.6, "LDA": -1.7, "HSE06": -6.0}, "d32_pm_per_V": {"r²SCAN+rVV10": -2.7, "r²SCAN": -2.4, "PBEsol": -2.6, "LDA": -2.6, "HSE06": -2.0}, "d15_pm_per_V": {"r²SCAN+rVV10": -3.8, "r²SCAN": -5.2, "PBEsol": -4.0, "LDA": -2.5, "HSE06": -5.9}, "d24_pm_per_V": {"r²SCAN+rVV10": 9.1, "r²SCAN": 9.6, "PBEsol": 10.3, "LDA": 9.7, "HSE06": 8.6}, "d33f_pm_per_V": {"r²SCAN+rVV10": -4.37, "r²SCAN": -3.99, "PBEsol": -4.27, "LDA": -4.6, "HSE06": -3.78}, "C11_C22_C33_GPa": {"r²SCAN+rVV10": [353, 388, 384], "r²SCAN": [326, 385, 387], "PBEsol": [343, 374, 371], "LDA": [384, 393, 383], "HSE06": [318, 396, 398]}, "C23_C13_C12_GPa": {"r²SCAN+rVV10": [129, 106, 135], "r²SCAN": [129, 96, 124], "PBEsol": [127, 107, 135], "LDA": [135, 124, 156], "HSE06": [131, 91, 120]}, "C44_C55_C66_GPa": {"r²SCAN+rVV10": [86, 82, 120], "r²SCAN": [84, 74, 113], "PBEsol": [80, 78, 115], "LDA": [85, 88, 126], "HSE06": [86, 72, 112]}, "Hill_bulk_and_shear_moduli_GPa": {"r²SCAN+rVV10": [207, 106], "r²SCAN": [198, 102], "PBEsol": [202, 100], "LDA": [221, 108], "HSE06": [197, 102]}, "gap_eV": {"r²SCAN+rVV10": 4.36, "r²SCAN": 4.38, "PBEsol": 3.72, "LDA": 3.74, "HSE06": 5.57}, "lattice_constants_A": {"r²SCAN+rVV10": [5.272, 5.041, 5.068], "r²SCAN": [5.29, 5.052, 5.082], "PBEsol": [5.26, 5.034, 5.059], "LDA": [5.212, 4.998, 5.018], "HSE06": [5.278, 5.041, 5.072]}, "what_explains_them_in_r²SCAN+rVV10": {"volume_per_cation_site_A3": 33.67, "density_g_per_cm3": 6.99, "by_element": {"Ge": {"coordination": 5.6, "bond_A": 1.929, "bader_charge_e": 2.51, "mean_born_charge_e": 4.45, "shift_against_O_pm_per_MV_per_cm": 0.45, "shift_against_O_pm_per_percent_of_strain": -0.34}, "Zr": {"coordination": 6.7, "bond_A": 2.142, "bader_charge_e": 2.69, "mean_born_charge_e": 5.35, "shift_against_O_pm_per_MV_per_cm": 0.9, "shift_against_O_pm_per_percent_of_strain": -1.27}, "Hf": {"coordination": 6.7, "bond_A": 2.126, "bader_charge_e": 2.73, "mean_born_charge_e": 5.27, "shift_against_O_pm_per_MV_per_cm": 0.83, "shift_against_O_pm_per_percent_of_strain": -1.06}, "O": {"coordination": 3.3, "bond_A": 2.128, "bader_charge_e": -1.35, "mean_born_charge_e": -2.65}}, "largest_shear_stress_that_the_held_shape_leaves_GPa": 0.9, "anions'_mean_polar_shift_A": 0.266, "effective_polar_frequency_per_cm": 304, "ions'_part_of_the_permittivity_33": {"linear": 21.4, "between fields of ±1 MV/cm": 21.4}, "with_the_ions_clamped": {"e33_C_per_m2": 0.63, "C33_GPa": 435}, "ions'_part_of_e33_C_per_m2": {"linear": -2.31, "between strains of ±0.5%": -2.31}}}, "tetragonal (P4₂/nmc)": {"mean_static_permittivity": {"r²SCAN+rVV10": 46.0, "r²SCAN": 55.7, "PBEsol": 47.6, "LDA": 36.5, "HSE06": 49.3}, "static_permittivity's_principal_values": {"r²SCAN+rVV10": [18.7, 59.4, 60.1], "r²SCAN": [18.4, 73.5, 75.0], "PBEsol": [20.2, 60.8, 61.7], "LDA": [21.5, 43.7, 44.4], "HSE06": [18.8, 64.2, 64.9]}, "mean_optical_permittivity": {"r²SCAN+rVV10": 5.0, "r²SCAN": 4.97, "PBEsol": 5.47, "LDA": 5.48, "HSE06": 4.65}, "Hill_bulk_and_shear_moduli_GPa": {"r²SCAN+rVV10": [195, 70]}, "gap_eV": {"r²SCAN+rVV10": 4.67, "r²SCAN": 4.68, "PBEsol": 4.1, "LDA": 4.1, "HSE06": 5.84}, "lattice_constants_A": {"r²SCAN+rVV10": [5.193, 5.069, 5.068], "r²SCAN": [5.22, 5.08, 5.079], "PBEsol": [5.171, 5.06, 5.06], "LDA": [5.096, 5.025, 5.024], "HSE06": [5.196, 5.066, 5.066]}, "share_of_Hf_and_Zr_with_eight_bonds_of_those_that_vacancies_allow": {"r²SCAN+rVV10": 1.0, "r²SCAN": 1.0, "PBEsol": 1.0, "LDA": 1.0, "HSE06": 1.0}, "what_explains_them_in_r²SCAN+rVV10": {"volume_per_cation_site_A3": 33.35, "density_g_per_cm3": 7.056, "by_element": {"Ge": {"coordination": 4.0, "bond_A": 1.793, "bader_charge_e": 2.49, "mean_born_charge_e": 3.86, "shift_against_O_pm_per_MV_per_cm": 0.89}, "Zr": {"coordination": 6.6, "bond_A": 2.149, "bader_charge_e": 2.7, "mean_born_charge_e": 5.41, "shift_against_O_pm_per_MV_per_cm": 2.14}, "Hf": {"coordination": 6.7, "bond_A": 2.144, "bader_charge_e": 2.74, "mean_born_charge_e": 5.36, "shift_against_O_pm_per_MV_per_cm": 2.48}, "O": {"coordination": 3.2, "bond_A": 2.127, "bader_charge_e": -1.35, "mean_born_charge_e": -2.68}}, "anions'_mean_tetragonal_shift_along_a_b_c_A": [0.27, 0.05, 0.04], "effective_polar_frequency_per_cm": 210, "ions'_part_of_the_permittivity_33": {"linear": 54.7, "between fields of ±1 MV/cm": 54.6}}}, "monoclinic (P2₁/c)": {"mean_static_permittivity": {"r²SCAN+rVV10": 19.2, "r²SCAN": 19.6, "PBEsol": 20.0, "LDA": 19.0, "HSE06": 18.9}, "static_permittivity's_principal_values": {"r²SCAN+rVV10": [15.9, 19.8, 21.8], "r²SCAN": [16.4, 20.2, 22.2], "PBEsol": [16.6, 20.6, 22.9], "LDA": [15.7, 19.6, 21.7], "HSE06": [16.1, 19.3, 21.2]}, "mean_optical_permittivity": {"r²SCAN+rVV10": 4.8, "r²SCAN": 4.77, "PBEsol": 5.21, "LDA": 5.21, "HSE06": 4.45}, "Hill_bulk_and_shear_moduli_GPa": {"r²SCAN+rVV10": [183, 90]}, "gap_eV": {"r²SCAN+rVV10": 4.1, "r²SCAN": 4.15, "PBEsol": 3.51, "LDA": 3.51, "HSE06": 5.31}, "lattice_constants_A": {"r²SCAN+rVV10": [5.308, 5.116, 5.19], "r²SCAN": [5.341, 5.138, 5.186], "PBEsol": [5.304, 5.114, 5.179], "LDA": [5.248, 5.07, 5.149], "HSE06": [5.333, 5.135, 5.167]}, "what_explains_them_in_r²SCAN+rVV10": {"angles_deg": [90.0, 90.0, 99.0], "volume_per_cation_site_A3": 34.8, "density_g_per_cm3": 6.762, "by_element": {"Ge": {"coordination": 5.7, "bond_A": 1.932, "bader_charge_e": 2.51, "mean_born_charge_e": 4.48, "shift_against_O_pm_per_MV_per_cm": 0.71}, "Zr": {"coordination": 6.6, "bond_A": 2.137, "bader_charge_e": 2.68, "mean_born_charge_e": 5.28, "shift_against_O_pm_per_MV_per_cm": 0.56}, "Hf": {"coordination": 6.7, "bond_A": 2.128, "bader_charge_e": 2.72, "mean_born_charge_e": 5.19, "shift_against_O_pm_per_MV_per_cm": 0.52}, "O": {"coordination": 3.4, "bond_A": 2.128, "bader_charge_e": -1.34, "mean_born_charge_e": -2.62}}, "largest_shear_stress_that_the_held_shape_leaves_GPa": 0.8, "effective_polar_frequency_per_cm": 348, "ions'_part_of_the_permittivity_33": {"linear": 15.0, "between fields of ±1 MV/cm": 15.0}}}}, "changes": {"from": "Hf0.25Zr0.75O2, stress-free", "the polar phase's mean static permittivity": {"r²SCAN+rVV10": 0.5, "r²SCAN": 0.6, "PBEsol": 0.4, "LDA": 0.4, "HSE06": 0.7, "methods_agree_on_the_sign": "yes"}, "the polar phase's e33, in C/m²": {"r²SCAN+rVV10": -0.09, "r²SCAN": -0.11, "PBEsol": -0.08, "LDA": -0.07, "HSE06": -0.12, "methods_agree_on_the_sign": "yes"}, "the polar phase's d33 with its plane clamped, in pm/V": {"r²SCAN+rVV10": -0.22, "r²SCAN": -0.3, "PBEsol": -0.22, "LDA": -0.15, "HSE06": -0.35, "methods_agree_on_the_sign": "yes"}, "the tetragonal phase's mean static permittivity": {"r²SCAN+rVV10": -7.5, "r²SCAN": -9.5, "PBEsol": -9.0, "LDA": -6.3, "HSE06": -7.6, "methods_agree_on_the_sign": "yes"}, "the monoclinic phase's mean static permittivity": {"r²SCAN+rVV10": 0.1, "r²SCAN": 0.1, "PBEsol": 0.0, "LDA": 0.0, "HSE06": 0.2, "methods_agree_on_the_sign": "too close to tell"}}, "r²SCAN+rVV10_structure_of_the_polar_phase": {"cell_A": [[10.543, 0.0, 0.0], [0.0, 10.082, 0.0], [0.0, 0.0, 10.135]], "fractional_positions": {"Ge": "0.9697 0.0031 0.9865", "Zr": "0.9843 0.9905 0.5028; 0.0125 0.7634 0.7589; 0.9855 0.4906 0.0015; 0.9872 0.4947 0.4972; 0.0144 0.2603 0.7486; 0.0155 0.2518 0.2487; 0.7608 0.9931 0.7488; 0.7713 0.9919 0.2461; 0.7362 0.7550 0.9961; 0.7348 0.7583 0.4991; 0.7650 0.4919 0.7480; 0.7676 0.4908 0.2520; 0.7343 0.2605 0.9993; 0.4878 0.9906 0.0011; 0.4856 0.9896 0.5005; 0.4840 0.4921 0.4996; 0.5141 0.2598 0.7495; 0.5165 0.2578 0.2511; 0.2649 0.9934 0.7538; 0.2327 0.7587 0.5054; 0.2636 0.4940 0.7520; 0.2640 0.4900 0.2499; 0.2347 0.2505 0.9985; 0.2344 0.2570 0.4998", "Hf": "0.0216 0.7616 0.2485; 0.7350 0.2589 0.4991; 0.5130 0.7576 0.7501; 0.5190 0.7560 0.2499; 0.4831 0.4902 0.0019; 0.2702 0.9884 0.2530; 0.2368 0.7579 0.0041", "O": "0.8611 0.8634 0.8751; 0.8823 0.8553 0.6247; 0.8670 0.8521 0.3688; 0.9101 0.8749 0.1161; 0.9292 0.5949 0.8257; 0.8162 0.5896 0.5685; 0.9345 0.5907 0.3191; 0.8198 0.5940 0.0748; 0.8645 0.3571 0.8727; 0.8848 0.3572 0.6225; 0.8663 0.3538 0.3740; 0.8850 0.3540 0.1234; 0.9344 0.0904 0.8255; 0.8173 0.0927 0.5733; 0.9337 0.0893 0.3248; 0.8198 0.0886 0.0605; 0.6115 0.8924 0.8727; 0.6327 0.8930 0.6243; 0.6170 0.8932 0.3730; 0.6449 0.8876 0.1237; 0.6818 0.6607 0.8180; 0.5658 0.6596 0.5723; 0.6821 0.6564 0.3225; 0.5681 0.6566 0.0703; 0.6139 0.3955 0.8749; 0.6349 0.3929 0.6241; 0.6164 0.3917 0.3759; 0.6347 0.3949 0.1245; 0.6821 0.1610 0.8199; 0.5679 0.1593 0.5693; 0.6880 0.1590 0.3191; 0.5709 0.1568 0.0732; 0.3618 0.8568 0.8765; 0.3835 0.8558 0.6276; 0.3672 0.8523 0.3761; 0.3964 0.8559 0.1251; 0.4317 0.5918 0.8236; 0.3174 0.5911 0.5735; 0.4331 0.5893 0.3192; 0.3177 0.5890 0.0722; 0.3637 0.3569 0.8760; 0.3838 0.3569 0.6252; 0.3649 0.3558 0.3748; 0.3863 0.3537 0.1245; 0.4326 0.0924 0.8232; 0.3171 0.0890 0.5719; 0.4363 0.0894 0.3219; 0.3184 0.0873 0.0730; 0.1016 0.9017 0.8985; 0.1321 0.8948 0.6357; 0.1167 0.8936 0.3827; 0.1581 0.8711 0.1441; 0.1809 0.6657 0.8234; 0.0656 0.6602 0.5779; 0.1807 0.6532 0.3306; 0.0714 0.6517 0.0761; 0.1137 0.3955 0.8732; 0.1351 0.3941 0.6235; 0.1145 0.3891 0.3726; 0.1351 0.3811 0.1225; 0.1837 0.1629 0.8168; 0.0667 0.1586 0.5711; 0.1840 0.1558 0.3195; 0.0631 0.1368 0.0651"}}, "run_times": ["one phase's search with PET-MAD, and its r²SCAN+rVV10 relaxations in our DFT code, 6 runs (96 atoms): 153 to 395 s each on 8 vCPUs (AMD EPYC, Intel Xeon).", "r²SCAN+rVV10 relaxations and responses to fields and strains, for 3 phases, in our DFT code (96 atoms): 4,913 s on 16 vCPUs (Intel Xeon).", "the phases relaxed again in r²SCAN, in our DFT code, with steps from PET-MAD (96 atoms): 427 s on 8 vCPUs (Intel Xeon).", "r²SCAN relaxations and responses to fields and strains, for 3 phases, in our DFT code (96 atoms): 3,578 s on 16 vCPUs (Intel Xeon).", "the phases relaxed again in PBEsol, in our DFT code, with steps from PET-MAD (96 atoms): 156 s on 8 vCPUs (Intel Xeon).", "PBEsol relaxations and responses to fields and strains, for 3 phases, in our DFT code (96 atoms): 927 s on 16 vCPUs (AMD EPYC).", "the phases relaxed again in LDA, in our DFT code, with steps from PET-MAD (96 atoms): 147 s on 8 vCPUs (AMD EPYC).", "LDA relaxations and responses to fields and strains, for 3 phases, in our DFT code (96 atoms): 2,477 s on 16 vCPUs (Intel Xeon).", "HSE06 relaxations and responses to fields and strains, for 3 phases, in our DFT code (96 atoms): 16,128 s on 16 vCPUs (AMD EPYC)."]}